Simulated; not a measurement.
{"film": "amorphous In–Sn oxide (In:Sn = 1:1)", "defect": "an oxygen vacancy", "series": "Oxygen vacancies in amorphous In–Sn oxide (In:Sn = 1:1), from site to site", "method": "Plane-wave PAW DFT in our DFT code, at the one k-point (¼, ¼, ¼) and at the film's own fixed lattice. r²SCAN found the structures, with the middle of a smooth cutoff at 330 eV in the searches and then at 540 eV. HSE06, DD-PBE0 and HISS are single points at those structures, at 510 eV. DD-PBE0 has 1/ε∞ = 0.252 of exact exchange, by the film's calculated ε∞, and HISS is a double range-separated hybrid. An even number of electrons was relaxed without spin, and then tested for a lower magnetic state in r²SCAN, but in the hybrids only at saddles with a narrow gap. \"HSE06, relaxed\" is no single point, but has each structure converged again in HSE06. At each charge DFT relaxed starting structures about the site, and for a full shell that stayed there a learned potential proposed more. The lowest form at the site was taken, which needn't be the lowest in the cell. Where hops were searched, it then settled, step by step, into any lower minimum that it reaches with its electrons kept, either over less than 0.2 eV or, if that minimum is no hop away, by a way no higher than its lowest hop. Values are for the settled form unless they say otherwise. A vacancy lies at that O site of the perfect film which is left over when all O are matched to those by the least movement, so it can move while trapped electrons stay on some of the same metals. An ionised one often settles at another site, and its main level then includes that move. Annealing, which wasn't done, would let an ionised one find lower sites and the glass close up further about it, and so raise its levels. Where no other start held two electrons, some moved metals or an O by 1 to 3 Å to make room for them, and how fast such a form arises is unknown. A formation energy has the Fermi level at the conduction edge, counts O from ½O₂ and H from ½H₂ at rest, and has Kumagai and Oba's correction for a charge's images. A level (q/q′) is the Fermi level at which those charges tie. Levels are counted from the same method's conduction edge in the perfect cell, with its atoms at rest, so a negative one is in the gap and a positive one in the band. That edge is at Γ, from a 2×2×2 mesh. Electrons that spread over more than a quarter of the atoms are the band's, and give no value. Atoms' shares and charges, lengths and harmonic wavenumbers are r²SCAN's. A free energy adds the ideal gas and three modes for each atom that comes or goes, and no other change in the film's vibrations or edges. To see whether the glass itself had relaxed, each full shell's form was undone, with any missing O put back in the best of up to 25 holes. A form one hop away wasn't, and may include such a gain. It's the end of one of the lowest few hops, and others may end lower. A metal counts as bonded to O and to H within 2.65 and 2.45 Å for In and 2.6 and 2.35 Å for Sn. A bond to O is broken or made if it passes that by 0.15 Å on both sides. Coordinates are in Å from the O, the vacant site, the H or the middle of two H.", "film's_making": "The film is modelled by 6 cubic and periodic cells of 154 atoms, with no surface and no hydrogen of their own. They're fully oxidised (In at +3, Sn at +4), so no cation dopes them, and they have no carriers. A learned potential cooled each from a melt, at 30 K/ps from 1,900 to 700 K, at no pressure. Its cations began mixed at random, and cells so small can't show whether they would separate. 1 more of this film's cells was dropped for beginning to crystallise. r²SCAN relaxed the cells to zero pressure, though a cube keeps a shear stress, mostly of 1 to 2 GPa, and aged them: it put a vacancy (neutral, and +2) or a proton at each O, or a hydride beside each metal atom, relaxed, undid that and relaxed again, and kept forms that were over 0.04 eV lower with no O–O or metal–metal bond. A wider search can still find lower ones. A sputtered or ALD film isn't made so, and its structure may differ.", "known_errors": "A random sample of defects was repeated, across some tens of amorphous oxides of In or Sn with various other cations. At the same structures, 34 r²SCAN levels differed in VASP by 0.03 eV, and 70 formation energies by 0.05 (root mean squares; 2 and 4% of the gap). From each method's conduction edge, 136 levels lay on average 0.53 eV higher in r²SCAN than in the RPA with G₀W₀'s edge, and 0.38 higher in HSE06 (20 and 14% of G₀W₀'s gap). DD-PBE0's and HISS's differed from the RPA's by 2 and 4% of it (root mean squares), though their gaps are 19 and 23% wider. None of those was a one-electron level, or that of a hydroxyl's own search. The following tests are of the same methods in amorphous In–Ga–Zn oxides, and not in this film. At 34 sites r²SCAN's search was repeated with twice the effort and another seed. Of their 60 forms, 49 kept their energy within 0.05 eV. Seven came out lower, by up to 0.4 eV (about 30% of r²SCAN's gap), and four higher, by up to 0.75. Forms in five compositions were relaxed again in cells eight times as large, in r²SCAN at the lower cutoff and with no new search. Some bare vacancies then gave their electrons to the band, and fell by 0.4 to 1.5 eV (30% of r²SCAN's gap or more), so the small cell can hold forms that a film wouldn't. They were all three neutral ones whose filled level lay within 0.3 eV of the conduction edge, three of 13 from there to 0.7, and seven of nine at +1 within 0.6, but none of 13 deeper forms. With electrons kept at the defect, 39 levels moved by 0.05 eV (root mean square; 4% of that gap), and 81 formation energies by 0.06, but 20 others, in which more than five atoms move over 0.5 Å, by 0.18 (15%). Where the ionised vacancy barely stays at its site, how far it settles depends on the search. ", "lab_check": "Nothing that this method gives for defects in this film has been checked against measurements. Against six measured amorphous oxides with Sn or Mg, HSE06's gaps were on average 31% too narrow, and HISS's and DD-PBE0's 12 and 15% off (root mean squares). What follows is of the same method in oxides of In, Ga and Zn alone. We found no measured thermodynamic level or formation energy of this defect in an amorphous film, so those and their trends with composition are unchecked. In crystalline ZnO, each method makes the vacancy deep, with no stable +1 charge, as is observed. Its filled level's depth there was 32% (1.0 eV) less than its absorption peak's energy in HSE06, which misses our bar of 0.8 eV, and 9 to 11% less in DD-PBE0 and HISS. With no bar set, 53 neutral vacancies' filled levels in amorphous InGaZnO₄ were compared with the mean optical depths of states in two sorts of transistor, which were put down to vacancies only by comparison with DFT. On average HSE06's were 17 and 31% too shallow, DD-PBE0's 36 and 13% too deep, and HISS's within 15%. HSE06's gap of amorphous InGaZnO₄ is 21% under measured ones, and DD-PBE0's and HISS's are 8 to 9% over.", "cell": {"atoms": "In28 Sn28 O98", "side_Å": 12.59, "film's_density_g/cm³": 6.7}, "site": "cell 5, site 84 (In2Sn), an O that was chosen at random, apart from its cell's others", "that_O_in_the_perfect_film": {"its_metals_(and_how_many_O_each_has)": "Sn at 1.92 Å (5 O), In at 2.01 Å (5 O), In at 2.10 Å (6 O)", "Bader_charge_e": -1.29, "electron's_potential_energy_over_the_mean_at_O_eV": 0.68, "atoms_within_3.5_Å_xyz": "O 0.00 0.00 0.00; Sn 0.23 -0.54 -1.83; In 0.97 0.73 1.60; In -1.42 -1.31 0.81; O -1.68 -1.61 -1.33; O -2.56 0.64 0.61; O 0.27 -2.70 0.31; O 2.29 1.55 0.26; O -0.47 -0.51 2.76; O -0.36 1.14 -2.63; O 2.36 -0.92 1.63; O 2.32 -0.35 -1.92; O -1.13 2.89 -0.37; O -0.28 2.24 2.25"}, "cell's_gap_eV": {"r²SCAN": 0.96, "HSE06": 1.95, "DD-PBE0": 2.66, "HISS": 2.93, "HSE06, relaxed": 2.06}, "calculated_static_permittivity_in_the_correction": 15.3, "charges": [{"charge": "+2", "starting_structures": "27, of which 3 went to another place or bonding", "has_settled_at_another_O_site": {"its_metals_(and_how_many_O_each_has)": "Sn at 2.00 Å (5 O), In at 2.21 Å (6 O), In at 2.25 Å (6 O)", "Bader_charge_e": -1.29, "electron's_potential_energy_over_the_mean_at_O_eV": 0.72}, "from_the_chosen_site_Å": 2.73, "film's_change": {"furthest_move": "O by 1.73 Å", "move_over_0.5_Å": "3 O and 1 Sn", "bonds_broken": "2 In–O and 2 Sn–O", "bonds_made": "3 In–O and 1 Sn–O"}, "atoms_within_3.5_Å_xyz": "O 0.07 1.71 -0.17; In -1.97 1.45 0.48; In -1.09 -1.04 -2.06; Sn 2.18 -0.23 1.32; O 0.61 -0.53 2.58; O -2.00 1.07 -1.62; O 0.07 -2.70 0.76; Sn 0.00 2.04 -2.14; O 2.54 -1.52 -0.10; O 0.19 0.29 -3.04; O -2.77 -0.17 1.43; O 2.21 1.80 1.50; O 0.56 -2.42 -2.09; O -2.64 -1.68 -1.00; In -2.24 -2.30 0.90; O -0.82 2.19 2.43; In 0.59 3.23 1.18", "formation_energy_eV": {"r²SCAN": 1.31, "HSE06": 1.3, "DD-PBE0": 1.95, "HISS": 2.35, "HSE06, relaxed": 1.33}, "of_which_the_images'_correction_in_r²SCAN_eV": 0.39, "formation_energy_at_the_chosen_site,_before_it_settles_eV": {"r²SCAN": 1.63, "HSE06": 1.88, "DD-PBE0": 2.52, "HISS": 3.2, "HSE06, relaxed": 1.96}}, {"charge": "+1", "starting_structures": "3, of which 2 gave electrons to the conduction band", "trapped_electrons": {"of_the_highest_filled_level": "Sn with 5 O has 15% (and gains 0.38 e), In with 4 O has 13% (and gains 0.25 e)", "closest_of_those_metals": "Sn–In at 3.17 Å, against 3.74 in the perfect film"}, "film's_change": {"furthest_move": "O by 0.52 Å", "move_over_0.5_Å": "1 O", "bonds_made": "1 Sn–O"}, "trapped_electrons'_Kohn–Sham_level_eV": {"r²SCAN": -0.29, "HSE06": -0.74, "DD-PBE0": -1.4, "HISS": -1.3, "HSE06, relaxed": -0.88}, "formation_energy_eV": {"r²SCAN": 2.24, "HSE06": 2.32, "DD-PBE0": 2.66, "HISS": 3.3, "HSE06, relaxed": 2.36}, "of_which_the_images'_correction_in_r²SCAN_eV": 0.11}, {"charge": "0", "starting_structures": "29, of which 6 gave electrons to the conduction band", "trapped_electrons": {"of_the_highest_filled_level": "Sn with 4 O has 16% (and gains 0.71 e), In with 4 O has 13% (and gains 0.41 e)", "closest_of_those_metals": "Sn–In at 2.82 Å, against 3.74 in the perfect film"}, "film's_change": {"furthest_move": "In by 0.62 Å", "move_over_0.5_Å": "1 In", "bonds_broken": "1 In–O"}, "atoms_within_3.5_Å_xyz": "In 0.65 0.62 1.09; Sn 0.27 -0.47 -1.48; In -1.61 -1.42 0.90; O 0.27 -2.52 0.30; O -2.44 0.64 0.65; O -1.73 -1.56 -1.19; O -0.50 -0.56 2.64; O 2.25 1.57 0.18; O -0.34 1.11 -2.53; O 2.31 -0.87 1.57; O 2.40 -0.34 -1.87; O -1.08 2.84 -0.36; O -0.18 2.19 2.16; O 0.51 -2.11 -2.64", "trapped_electrons'_Kohn–Sham_level_eV": {"r²SCAN": -0.44, "HSE06": -1.03, "DD-PBE0": -1.7, "HISS": -1.62, "HSE06, relaxed": -1.19}, "formation_energy_eV": {"r²SCAN": 2.13, "HSE06": 1.87, "DD-PBE0": 1.89, "HISS": 2.3, "HSE06, relaxed": 1.86}}], "level_(+2/0)_from_the_conduction_edge_eV": {"r²SCAN": 0.41, "HSE06": 0.28, "DD-PBE0": -0.03, "HISS": -0.02, "HSE06, relaxed": 0.26}, "stable_charge_at_the_conduction_edge,_before_any_hop": {"r²SCAN": "+2", "HSE06": "+2", "DD-PBE0": "0", "HISS": "0", "HSE06, relaxed": "+2"}, "those_methods_agree_on_it": false, "levels_with_every_charge_at_the_chosen_site_eV": {"(+2/0)": {"r²SCAN": 0.25, "HSE06": 0.0, "DD-PBE0": -0.31, "HISS": -0.45, "HSE06, relaxed": -0.05}, "(+2/+1)": {"r²SCAN": 0.6, "HSE06": 0.44, "DD-PBE0": 0.14, "HISS": 0.09, "HSE06, relaxed": 0.4}, "(+1/0)": {"r²SCAN": -0.1, "HSE06": -0.45, "DD-PBE0": -0.77, "HISS": -1.0, "HSE06, relaxed": -0.5}}, "correlation_energy_U_there,_the_second_electron's_level_less_the_first's_eV": {"r²SCAN": -0.71, "HSE06": -0.89, "DD-PBE0": -0.9, "HISS": -1.09, "HSE06, relaxed": -0.91}, "notes": ["At charge +1, in r²SCAN, the highest filled level lies over the conduction edge or within 0.6 eV of it, so in a larger cell the band may take its electrons."], "note_on_the_runs": "A run of rough relaxations has up to four, with the time of all and the steps of the longest.", "run_times": ["rough r²SCAN relaxations of a search, in our DFT code, 29 runs (153 to 154 atoms): 71 to 1,300 s each on 4 vCPUs (AMD EPYC, Intel Xeon).", "relaxations with a learned potential, and not DFT, 2 runs (153 atoms): 8 to 11 s each on one shared H100.", "r²SCAN relaxation and single point, in our DFT code, 6 runs (153 to 154 atoms): 175 to 221 s each on 8 vCPUs (AMD EPYC, Intel Xeon).", "single points in HSE06, DD-PBE0, HISS, with the search for lower states, in our DFT code, 5 runs (153 to 154 atoms): 606 to 5,497 s each on 16 vCPUs (AMD EPYC, Intel Xeon).", "HSE06 relaxation and single point, in our DFT code, 5 runs (153 to 154 atoms): 329 to 3,018 s each on 16 vCPUs (AMD EPYC, Intel Xeon).", "the molecule O₂ in each method, in our DFT code (2 atoms): 72 s on one H200.", "r²SCAN force constants by finite differences, in our DFT code (154 atoms): 159 s on 8 vCPUs (AMD EPYC).", "single points in r²SCAN, HSE06, DD-PBE0, HISS, with the search for lower states, in our DFT code (154 atoms): 2,150 s on 32 vCPUs (AMD EPYC).", "single points in HSE06, with the search for lower states, in our DFT code (154 atoms): 33 s on one H100."]}